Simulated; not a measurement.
{"formula": "LaFe2Si", "space_group": "R-3m", "property": "relaxed structure and formation energy", "method": {"name": "r²SCAN", "program": "dft", "known_error": "On magnetic metals in our tests, it missed measured formation enthalpies by 0.08 eV per atom and volumes by 2% on average. Its competing phases and elements may have used any of our builds. Put on one zero, their energies agreed within 0.13 meV per atom in nine of ten, but about one magnetic run in fifty ended in another state."}, "notes": ["A learned potential took the relaxation's first steps, and DFT finished it. No distortion of lower symmetry was looked for, except any that an order of spins or orbitals brings, so the crystal may be unstable against one.", "The hull is built from a list of measured and predicted phases of these elements, in the same method. Most of those were relaxed by a learned potential and then loosely by DFT, which in a few left the potential's cell as it was.", "In our tests the cohesive energies of 22 transition metals missed by 0.4 eV per atom on average, and a compound carries its elements' errors in proportion.", "The states at the Fermi level are averaged over about 0.1 eV.", "The formation energy is relative to double hcp La, ferromagnetic bcc Fe and diamond Si.", "Our list of phases has no other structure of this formula, so none was compared.", "r²SCAN puts the magnetic metals Cr, Fe and Co too low in energy beside many of their compounds, so one that has been made can seem unstable, most of all where that element is among its competing phases. In our tests, the formation energies of CoSb, Co₂P, Zr₂Co, HfCo₂, FeGe, FeSi and Cr₃Si lay about 0.1 to 0.2 eV per atom above measured ones, but those of Pt's alloys with Cr or Fe (CrPt₃, FePt, FePt₃ and Fe₃Pt) lay about as far below.", "r²SCAN can give a metal moments that are too large, or that the real one lacks, and can choose the wrong order."], "structure": {"cell": {"a": 4.093, "c": 15.619}, "sites": [["La", "3a", 0, 0, 0], ["Fe", "6c", 0, 0, 0.1847], ["Si", "3b", 0, 0, 0.5]], "relaxed_in": "r²SCAN", "before_relaxation": {"source": "a calculated one from the Alexandria database", "space_group": "R-3m", "cell": {"a": 4.091, "c": 15.288}, "sites": [["La", "3a", 0, 0, 0], ["Fe", "6c", 0, 0, 0.1831], ["Si", "3b", 0, 0, 0.5]]}}, "values": {"formation_energy_eV_per_atom": -0.249, "energy_above_hull_meV_per_atom": 155, "cohesive_energy_eV_per_atom": 4.73, "band_gap_eV": 0.0, "states_at_fermi_level_per_eV_per_atom": 0.45, "unenhanced_sommerfeld_coefficient_mJ_per_K2_per_mol_of_atoms": 1.06, "density_g_per_cm3": 6.13, "volume_Å3_per_atom": 18.88, "magnetic_order": "antiferromagnetic", "kind_of_order_is_decided_in_this_method": true, "net_moment_μB_per_formula_unit": 0.0, "dimensions_of_bonding": 3, "is_polar": false, "nearest_neighbours_Å": {"Fe–Si": 2.38, "La–Fe": 2.89}, "neighbours": {"La": "8 Fe (2 at 2.89 and 6 at 3.31 Å, the nearest two 180° apart) and 6 Si at 3.52 Å", "Fe": "3 Si at 2.38 Å, 3 Fe at 2.43 Å and 4 La (1 at 2.89 and 3 at 3.31 Å)", "Si": "6 Fe at 2.38 Å and 6 La at 3.52 Å [icosahedron]"}, "lowest_mixture_of_other_formulas": [{"formula": "LaSi", "space_group": "Cmcm", "share_of_atoms": 0.5, "formation_energy_eV_per_atom": -0.809, "structure_is_from": "the Materials Project"}, {"formula": "Fe", "share_of_atoms": 0.5}], "energy_above_that_mixture_meV_per_atom": 155}, "notes_on_the_results": {"notes": ["The relaxed crystal is itself among the listed phases, one built by analogy with a form of LaNi₂Si."]}, "run_times": {"relaxation_and_ground_state": ["The learned potential PET-OMat, first guess at the structure, which DFT may not use (4 atoms): 9 s on 4 vCPUs (AMD EPYC).", "r²SCAN single point, 14 runs: from 7 s (4 atoms, 196 k-points, spin-polarised) to 19 s (4 atoms, 675 k-points, spin-polarised, light settings) on 4 vCPUs, summing to 2.7 min.", "r²SCAN single point, 6 runs (8 atoms, spin-polarised): from 7 s (350 k-points, light settings) to 29 s (2,000 k-points) on 16 vCPUs (AMD EPYC), summing to 79 s.", "r²SCAN relaxation, 5 runs (spin-polarised): from 10 s (4 atoms, 675 k-points, 5 steps) to 24 s (4 atoms, 4,000 k-points, 5 steps) on 16 vCPUs, summing to 92 s.", "r²SCAN single point with band energies (8 atoms, 2,000 k-points, bands at 180 k-points, spin-polarised): 22 s on 16 vCPUs (AMD EPYC).", "Together these used 63 vCPU-minutes."]}}